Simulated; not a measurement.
{"formula": "Zr4N3", "space_group": "I4/mmm", "property": "surface energy and work function", "of": {"face": "(1 0 1)", "termination": "half a plane of Zr, with ZrN at 1.05 Å beneath it as cut"}, "method": {"name": "r²SCAN on a slab", "program": "dft", "known_error": "In our r²SCAN tests, work functions were 0.2 eV too low on average and up to 0.7 (37 faces of 16 crystals), and five elements' mean surface energies within 21% of measurement; compounds' are untested."}, "notes": ["The surface stress is rough: in our test on one face of a metal, it went from 0.8 to 1.9 N/m with the mesh and the thickness.", "The cut leaves half of one plane on each side, and a face that ends in a whole plane can have very different values.", "The cut breaks 42.3 Zr–Zr (3.17 to 3.34 Å) and 16.9 Zr–N (2.29 to 2.31 Å) bonds per nm², for the two new faces together.", "The slab is bare and stoichiometric. A learned potential (PET-OMat) chose its cut and starting positions, from which r²SCAN relaxed it. A reconstruction may have been missed, and no other thickness was tried."], "caution": "The crystal's structure or ground state is in some doubt; see the notes after the results.", "structure": {"cell": {"a": 4.579, "c": 9.251}, "sites": [["Zr", "4c", 0, 0.5, 0], ["Zr", "4e", 0, 0, 0.2371], ["N", "2a", 0, 0, 0], ["N", "4d", 0, 0.5, 0.25]], "relaxed_in": "r²SCAN", "starting_structure": "a calculated one from the Alexandria database", "slab": {"atoms": 56, "thickness_A": 16.4, "surface_cell": {"a": 4.58, "b": 10.32, "gamma": 90.0}}}, "values": {"surface_energy_J_per_m2": 2.25, "work_function_eV": 2.64, "tensile_surface_stress_averaged_over_directions_N_per_m": 1.4, "outer_atoms_move_out_from_slab_middle_A": {"Zr": -0.11}}, "ground_state": {"method": "r²SCAN", "program": "dft", "energy_above_hull_meV_per_atom": 30, "magnetic_order": "none"}, "notes_on_the_results": {"notes": ["Another cut of this face gives 2.22 J/m², as the mean of its two sides.", "The remaining notes are on the crystal's structure and ground state.", "Another structure of this formula, one from OQMD in space group C2/m, lies 28 meV per atom below the crystal."]}, "run_times": {"this_property": ["The learned potential PET-OMat, first guess at the structure, which DFT may not use (7 atoms): 10 s on 4 vCPUs (AMD EPYC).", "The learned potential PET-OMat, screening and relaxations of candidate slabs, 3 runs (at most 112 atoms): from 39 s (1 face) to 2.9 min (12 faces) on 16 vCPUs (AMD EPYC), summing to 4.4 min.", "r²SCAN relaxation in a fixed cell, 4 runs (cell with vacuum): from 13 s (21 atoms, 64 k-points, 5 steps) to 2.9 min (56 atoms, 32 k-points, 6 steps) on 16 vCPUs, summing to 4.2 min.", "r²SCAN single point, 6 runs: from 13 s (21 atoms, 144 k-points, cell with vacuum) to 65 s (28 atoms, 144 k-points, cell with vacuum) on 16 vCPUs, summing to 3.4 min.", "r²SCAN single point, 2 runs (7 atoms): 54 s (2,160 k-points) and 58 s (2,304 k-points) on 4 vCPUs (Intel Xeon).", "Together these used 3.3 vCPU-hours.", "These runs were for 4 cuts of its faces together."]}}